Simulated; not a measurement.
{"formula": "CuGaO2", "space_group": "Pna2_1", "property": "lattice thermal conductivity", "of": {"temperature_K": 600}, "method": {"name": "the phonons' Boltzmann equation by relaxation times, with three-phonon and isotope scattering, and wave-like tunnelling between branches, on forces from r²SCAN", "program": "The DFT code and phono3py 4.13, with our own scripts for the force constants", "known_error": "In our tests near 300 K, some in PBEsol, crystals that were too anharmonic for this method or had imaginary modes came out at 0.3 to 4 times the measured value."}, "notes": ["The crystal is taken as perfectly ordered, and any mixing of its elements on one kind of site, as in a solid solution, would usually lower the conductivity, and greatly if their masses differ widely.", "Wavevectors q are in the reciprocal axes of the conventional cell.", "The remaining notes are on the crystal's structure and ground state.", "r²SCAN binds monovalent Cu in oxides too weakly against divalent Cu and the metal, by about 0.1 eV for each Cu atom in our test against measurement. So it makes Cu₂O unstable against CuO and Cu, though the real one is stable.", "r²SCAN puts Cu's and Ag's filled d levels too high, so such a compound's gap is typically 0.8 to 1.5 eV too narrow, and can close."], "caution": "Some of these results are doubtful; see the notes after them.", "values": {"conductivity_W_per_m_K": null}, "structure": {"cell": {"a": 5.5, "b": 6.618, "c": 5.236}, "sites": [["Cu", "4a", 0.0133, 0.1201, 0], ["Ga", "4a", 0.0799, 0.6229, -0.0384], ["O", "4a", 0.0584, 0.6032, 0.6083], ["O", "4a", 0.1001, 0.1548, 0.5669]], "relaxed_in": "r²SCAN", "starting_structure": "a calculated one from the Materials Project"}, "ground_state": {"method": "r²SCAN", "program": "dft", "energy_above_hull_meV_per_atom": 174, "magnetic_order": "none"}, "notes_on_the_results": {"notes": ["The conductivity isn't settled, since the fitted force constants give imaginary phonons, among them a long sound wave of 3i cm⁻¹ at q = (0, 1/7, 0) (in the Brillouin zone of Pna2_1), moving the atoms mostly along c, with 42% of its kinetic energy on Cu, 40% on Ga and 18% on O, which may be the fit's error or a real instability.", "With the imaginary modes simply left out, phono3py gives 0.69 W/(m K) at 600 K, as a mean over directions, with principal values from 0.57 to 0.90. That is by relaxation times and tunnelling, and without four-phonon scattering. It may be far off, and counts as no value. In our test in DFT, five real crystals with modes of up to 110i cm⁻¹ came out at 0.3 to 1.9 times their measured conductivities.", "A separate calculation of its harmonic spectrum, by frozen waves, found no imaginary mode at its own wavevectors.", "The remaining notes are on the crystal's structure and ground state.", "The crystal lies 174 meV per atom above another structure of this formula, one from the Materials Project in space group R-3m."]}, "run_times": {"this_property": ["Drawing of randomly displaced supercells: 3 s on 4 vCPUs (AMD EPYC).", "r²SCAN single point, 90 runs: from 10 s (48 atoms, 12 k-points) to 72 s (80 atoms, 18 k-points) on 16 vCPUs (AMD EPYC), summing to 32 min.", "r²SCAN DFPT permittivity and Born charges with their ground state (16 atoms, 200 k-points, further k-points of its own for the field's response): 2.1 min on 16 vCPUs (AMD EPYC).", "phono3py, harmonic phonons, after a fit of force constants to given forces (16 atoms, 441 q-points): 79 s on 16 vCPUs (AMD EPYC).", "phono3py, phonon Boltzmann transport by relaxation times with three-phonon scattering, after a fit of force constants to given forces (16 atoms, 441 q-points): 2.3 min on 16 vCPUs (AMD EPYC).", "Together these used 10 vCPU-hours."]}}